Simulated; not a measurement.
{"formula": "BaMg5Bi4", "space_group": "P-3m1", "property": "infrared spectrum", "method": {"name": "r²SCAN+rVV10, from the harmonic vibrations at Γ and the Born charges, with the response to a field in r²SCAN", "program": "dft", "known_error": "In our tests of r²SCAN on 200 measured infrared and Raman lines of 41 crystals, half of the frequencies were within 1.6% and nine in ten within 7%, soft ones worst, but no intensity was compared with a measurement."}, "notes": ["By symmetry, the optical modes are 4A1g + 4Eg, seen in Raman spectra alone; and 5A2u + 5Eu, seen in infrared spectra alone.", "Only a few kinds of bond are examined in naming a mode's motion, so it may also stretch others.", "The lines are at their harmonic, transverse frequencies. Stability away from Γ wasn't calculated. Intensities are areas, averaged over directions and for a mole of the formula as it's written. A relative one has the largest as 100, and is null where symmetry forbids the line. Brackets give the direction of the field that is absorbed. Only the main shares of the kinetic energy are given.", "The remaining notes are on the crystal's structure and ground state.", "Without spin–orbit coupling, the gap in r²SCAN+rVV10 of a compound of Pb, Bi or Po can be far wider than the real one, as it is in PbTe and Bi₂Te₃.", "With spin–orbit coupling a gap in r²SCAN+rVV10 is usually too narrow, so it needn't be nearer the real one than the gap without."], "caution": "Some of these results are doubtful; see the notes after them.", "values": {"infrared_active_lines": 10, "strongest_line_cm-1": 195, "its_intensity_km_per_mol": 1115, "total_intensity_km_per_mol": 3456, "highest_polar_longitudinal_frequency_cm-1": 242, "lines": [{"frequency_cm-1": 35, "symmetry": "Eg", "relative_intensity": null, "raman_active": true, "kinetic_energy": "Bi 91%"}, {"frequency_cm-1": 37, "symmetry": "Eu (⊥ c)", "relative_intensity": 1, "raman_active": false, "kinetic_energy": "Bi 74%"}, {"frequency_cm-1": 55, "symmetry": "Eg", "relative_intensity": null, "raman_active": true, "kinetic_energy": "Bi 94%"}, {"frequency_cm-1": 59, "symmetry": "A1g", "relative_intensity": null, "raman_active": true, "kinetic_energy": "Bi 92%"}, {"frequency_cm-1": 71, "symmetry": "A2u (∥ c)", "relative_intensity": 2, "raman_active": false, "kinetic_energy": "Bi 79%, Ba 20%"}, {"frequency_cm-1": 80, "symmetry": "Eu (⊥ c)", "relative_intensity": 11, "raman_active": false, "kinetic_energy": "Ba 73%, Bi 24%"}, {"frequency_cm-1": 87, "symmetry": "A1g", "relative_intensity": null, "raman_active": true, "kinetic_energy": "Bi 99%"}, {"frequency_cm-1": 105, "symmetry": "A2u (∥ c)", "relative_intensity": 34, "raman_active": false, "kinetic_energy": "Ba 60%, Bi 35%"}, {"frequency_cm-1": 114, "symmetry": "Eu (⊥ c)", "relative_intensity": 96, "raman_active": false, "kinetic_energy": "Mg 89%", "motion": "stretches Mg–Bi"}, {"frequency_cm-1": 163, "symmetry": "A2u (∥ c)", "relative_intensity": 39, "raman_active": false, "kinetic_energy": "Mg 91%", "motion": "stretches Mg–Bi"}, {"frequency_cm-1": 194, "symmetry": "Eg", "relative_intensity": null, "raman_active": true, "kinetic_energy": "Mg 92%", "motion": "stretches Mg–Bi"}, {"frequency_cm-1": 195, "symmetry": "Eu (⊥ c)", "relative_intensity": 100, "raman_active": false, "kinetic_energy": "Mg 91%", "motion": "stretches Mg–Bi"}, {"frequency_cm-1": 210, "symmetry": "A1g", "relative_intensity": null, "raman_active": true, "kinetic_energy": "Mg 99%", "motion": "stretches Mg–Bi"}, {"frequency_cm-1": 215, "symmetry": "A2u (∥ c)", "relative_intensity": 3, "raman_active": false, "kinetic_energy": "Mg 97%", "motion": "stretches Mg–Bi"}, {"frequency_cm-1": 221, "symmetry": "Eg", "relative_intensity": null, "raman_active": true, "kinetic_energy": "Mg 93%", "motion": "stretches Mg–Bi"}, {"frequency_cm-1": 222, "symmetry": "Eu (⊥ c)", "relative_intensity": 11, "raman_active": false, "kinetic_energy": "Mg 94%", "motion": "stretches Mg–Bi"}, {"frequency_cm-1": 236, "symmetry": "A2u (∥ c)", "relative_intensity": 13, "raman_active": false, "kinetic_energy": "Mg 96%", "motion": "stretches Mg–Bi"}, {"frequency_cm-1": 238, "symmetry": "A1g", "relative_intensity": null, "raman_active": true, "kinetic_energy": "Mg 92%", "motion": "stretches Mg–Bi"}]}, "structure": {"cell": {"a": 4.756, "c": 15.643}, "sites": [["Ba", "1a", 0, 0, 0], ["Mg", "1b", 0, 0, 0.5], ["Mg", "2d", "1/3", "2/3", 0.2048], ["Mg", "2d", "1/3", "2/3", 0.67], ["Bi", "2d", "1/3", "2/3", 0.3962], ["Bi", "2d", "1/3", "2/3", 0.8581]], "relaxed_in": "r²SCAN+rVV10", "starting_structure": "a calculated one, made by putting other elements into a structure from the Materials Project or the Crystallography Open Database and relaxing it with the learned potential PET-OMat"}, "ground_state": {"method": "r²SCAN+rVV10", "program": "dft", "energy_above_hull_meV_per_atom": 7, "magnetic_order": "none"}, "notes_on_the_results": {"notes": ["The second strongest line, at 114 cm⁻¹, is 96% as strong as the strongest, so a small error could make them change places.", "The Born charges, as means over directions and each element's atoms, are 2.86 for Ba, 2.02 for Mg and −3.23 for Bi. A line's dipole needn't follow from the mean Born charges, since their principal values run from 2.23 to 4.11 for Ba, from 1.41 to 3.40 for Mg and from −3.88 to −2.69 for Bi.", "Spin–orbit coupling closes the gap in r²SCAN+rVV10, so these values, which leave it out, may be far off."]}, "run_times": {"this_property": ["r²SCAN+rVV10 finite-difference Γ-point phonons with their ground state (10 atoms, 144 k-points): 62 s on 16 vCPUs (AMD EPYC).", "r²SCAN DFPT permittivity and Born charges with their ground state (10 atoms, 144 k-points, 1,125-point k-mesh for the density and further k-points of its own for the field's response): 2.3 min on 16 vCPUs (AMD EPYC).", "Together these used 53 vCPU-minutes."]}}